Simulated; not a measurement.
{"formula": "FeSb2", "space_group": "I4/mcm", "property": "magnetocrystalline anisotropy and orbital moments", "method": {"name": "r²SCAN with spin–orbit coupling, in the projected form, by second variation, summed by tetrahedra", "program": "dft", "known_error": "On 20 ferromagnetic metals in our tests, given their measured structures and orders, it had the measured easy direction for 16 and the anisotropy constant within a factor of two for 10, but another order can reverse its sign. r²SCAN has no unique form for spins that can tilt. On 60 random magnets with small cells, in the DFT code but with smearing, older PAW data and coarser k-meshes, the spin–orbit part in its multicollinear form, which we trust less, differed from the projected form's by a median of 21%, and had the other sign for 6. In the projected form, second variation came within 10% of self-consistent runs for 56 of the 58 of those that had both."}, "notes": ["The anisotropy is for 0 K, and includes the dipolar energy. We haven't tested the orbital moments against measurements.", "The remaining notes are on the crystal's structure and ground state.", "A real form can lie above another if it is made at high pressure or temperature. DFT can also misrank two forms, as r²SCAN puts rutile above anatase, and hcp Co above bcc.", "r²SCAN puts the magnetic metals Cr, Fe and Co too low in energy beside many of their compounds, so one that has been made can seem unstable, most of all where that element is among its competing phases.", "r²SCAN can give a metal moments that are too large, or that the real one lacks, and can choose the wrong order."], "caution": "The crystal's structure or ground state is in some doubt; see the notes after the results.", "structure": {"cell": {"a": 6.646, "c": 5.581}, "sites": [["Fe", "4a", 0, 0, 0.25], ["Sb", "8h", 0.1577, 0.6577, 0]], "relaxed_in": "r²SCAN", "starting_structure": "a calculated one from the Materials Project"}, "values": {"anisotropy_constant_MJ_per_m3": -1.28, "anisotropy_energy_meV_per_magnetic_atom": -0.49, "easy_plane_at_right_angles_to": "c", "direction_is_clear_of_the_k_point_error": true, "field_that_turns_it_out_of_the_plane_T": 6.5, "spin_magnetisation_T": 0.5, "orbital_moments_μB": {"spins along c": {"Fe": 0.088, "Sb": 0.011}, "spins along a": {"Fe": 0.089, "Sb": 0.012}}}, "ground_state": {"method": "r²SCAN", "program": "dft", "energy_above_hull_meV_per_atom": 247, "magnetic_order": "ferromagnetic"}, "notes_on_the_results": {"notes": ["Spin–orbit coupling is added to the collinear state by second variation. In r²SCAN the spin moments within atomic spheres are Fe 2.84, Sb −0.04 μB.", "The spins lie in the plane at right angles to c. Along c they cost 0.49 meV per magnetic atom more, so K = −1.28 MJ/m³, to within about 0.06 from the k-points and how they are summed.", "In meV per magnetic atom, the energy along a less that along c is made of −0.54 from spin–orbit coupling in second variation with smearing, +0.00 from removing the smearing and +0.05 from the dipolar fields between the atoms (without a sample's shape). Half the change in each element's spin–orbit energy is Fe −0.11, Sb −0.44. That splits what two elements cause together equally between them, and would add up to the first part if second order were exact.", "Orbital moments are means over a site's atoms, projected on orthogonalised (Löwdin) atomic orbitals, in second variation, and positive where parallel to the atom's spin.", "As a magnet it has no easy axis, and so no magnetic hardness.", "The dipolar part is summed over the spin density of the run without spin–orbit coupling. It leaves out each atom's field on itself, taking an atom to be all the points that lie nearest to it.", "In its projected form, r²SCAN sees the spin density only along the direction that is being tested, so a tilt of the spins away from that direction has no exchange field.", "The finest k-mesh has 9,261 points. The directions' energies are summed on it by tetrahedra, which have no smearing but converge more slowly with the k-mesh. The density, the spin and orbital moments and the elements' shares have a Gaussian smearing of 0.1 eV. The PAW data and the cutoff, of 561 eV, are the defaults of the DFT code.", "The remaining notes are on the crystal's structure and ground state.", "Another structure of this formula, a measured one (COD 9012543) in space group Pnnm, lies 171 meV per atom below the crystal."]}, "run_times": {"this_property": ["r²SCAN single point (6 atoms, 7×7×7 k-mesh, spin-polarised): 28 s on 4 vCPUs (Intel Xeon).", "NumPy and SciPy, dipolar sum over the spin density: 6 s on 4 vCPUs (Intel Xeon).", "r²SCAN single point with force-theorem magnetic anisotropy, continued from the converged state, 2 runs (6 atoms, 7×7×7 k-mesh, spin-polarised): 2.7 min (14×14×14 k-mesh for the non-self-consistent bands) and 5.4 min (21×21×21 k-mesh for the non-self-consistent bands) on 4 vCPUs (Intel Xeon).", "Together these used 35 vCPU-minutes."]}}